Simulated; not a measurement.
{"formula": "MnS", "space_group": "Fm-3m", "property": "the paramagnet's gap, local moments and mass enhancement, from its d electrons' repulsion", "method": {"name": "DFT+DMFT, starting from the crystal as relaxed in r²SCAN", "program": "w2dynamics 1.1.5; Quantum ESPRESSO 7.5; TRIQS 4.0.2", "settings": {"double_counting": "following", "kelvin": 600, "anion_u": true}, "run_in": "r²SCAN+DMFT at 600 K", "by_quantity": ["band gap: r²SCAN+DMFT at 600 K, paramagnetic"], "in_general": "Dynamical mean-field theory solves open d shells' density–density repulsion by quantum Monte Carlo, without magnetic order, spin–orbit coupling or correlations between atoms. It starts from DFT, with a fixed U lowering anions' p levels. U is from linear response (±0.5 eV), and J 70% of the atom's. Gaps are mostly within 1 eV of measurement (Fe₂O₃'s is nearly doubled), γ within about threefold. Some Mott insulators stay metallic. Its bands are r²SCAN's, or PBEsol's if that loop fails, lets a d count run away or loses a high spin. In our tests, whose pseudopotentials kept their model core charges, its gaps on r²SCAN's and PBEsol's bands differed by up to about 0.8 eV, either way. On r²SCAN's bands with those pseudopotentials, over a third of the high-spin oxides of Mn, Fe and Co didn't settle, and so got no values. On PBEsol's, the fluoride MnF₂'s gap is 2 to 4 eV too narrow. Quantum ESPRESSO gives the bands and U. TRIQS gives the orbitals and lattice sums, and w2dynamics the Monte Carlo, which TRIQS repeats. Our own scripts run the loop, fit the self-energy, and derive gaps, masses and γ.", "caveats": ["A broad band may give none, though it holds many states. The gap is found from a self-energy that is continued from imaginary frequencies, so gaps that differ by under about 0.4 eV may differ only by noise.", "Hund's coupling, the double counting and the use of a U on anions were chosen here to suit measured gaps, masses and heat capacities, perhaps including this crystal's."]}, "values": {"paramagnet's_state_by_DMFT_(insulator_semimetal_bad_metal_damped_metal_or_Fermi_liquid)": "insulator", "paramagnet's_gap_by_DMFT_in_eV": 2.7, "magnetic_ions'_share_of_the_states_at_the_poorer_edge_of_the_gap_by_DMFT_taken_as_0_if_there_is_no_gap_or_a_wide_band_sets_it_in_%": 45, "mass_enhancement_by_DMFT": null, "electronic_heat_capacity_coefficient_γ_by_DMFT_per_formula_unit_in_mJ/(mol_K²)": null, "paramagnet's_largest_lasting_local_moment_along_one_axis_by_DMFT_in_μB": 4.8, "largest_instantaneous_local_moment_along_one_axis_by_DMFT_in_μB": 4.81}, "structure": {"cell": {"a": 5.169}, "sites": [["Mn", "4a", 0, 0, 0], ["S", "4b", 0.5, 0.5, 0.5]], "relaxed_in": "r²SCAN", "starting_structure": "a measured one from the Crystallography Open Database"}, "notes_on_the_results": {"notes": ["DFT+DMFT of the paramagnet at 600 K, by w2dynamics and TRIQS on Quantum ESPRESSO's r²SCAN bands without spin (with a GGA's pseudopotentials, remade without their model core charges). The p levels are lowered by a fixed U, from linear response in other compounds: 3 eV on S. The d shells have U from linear response in PBEsol and J at 70% of the free atom's: 5.7 and 0.76 eV for Mn.", "The paramagnet is an insulator, with a gap of 2.7 eV, where the bands have none. In their nearest 0.5 eV, the main bodies of states are 45% Mn d on the filled side and 89% Mn d on the empty one.", "Mn's d shell holds 5.15 electrons with its share of the bonds (5.68 in the bands), and that number fluctuates by ±0.43. Electrons in each orbital, lowest level first: t₂g 1.01 × 3; eg 1.05 × 2.", "Mn's moment is 4.81 μB at any instant, as a root mean square along one axis, and 4.79 μB of that lasts rather than being screened. Its d states peak at about −4.2 and +2.3 eV from the middle of the gap. Peaks that lie over 1 eV away are rough, and may merge. A broad band may give none, though it holds many states. The gap is found from a self-energy that is continued from imaginary frequencies, so gaps that differ by under about 0.4 eV may differ only by noise."]}, "run_times": {"this_calculation": ["Quantum ESPRESSO, DFPT@PBEsol linear-response Hubbard U with its ground state (2 atoms, 1 perturbed atom, coarse k- and q-meshes): 25 s on 16 vCPUs (AMD EPYC)."]}}